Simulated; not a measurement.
{"formula": "Sn3AsTe2", "space_group": "I4/mmm", "property": "Bader charges", "method": {"name": "r²SCAN+rVV10, with Bader's analysis of the density", "program": "our DFT code", "known_error": "In our tests on over 100 crystals, our DFT code's and VASP's mean charges of an element differed by 0.01 e in the median, and by about 0.3 e at most, in perchlorates, where our DFT code's match a calculation with all the electrons."}, "notes": ["A Bader charge is not an oxidation state: in a salt it's usually smaller, and in an alloy it also counts how the atoms share the space.", "Our own script averages the atoms' charges, and gives any maximum of the density on a bond between two like atoms of a non-metal or metalloid to those atoms.", "Electrons between the atoms, as in an electride, count as an atom's unless the density has a maximum there.", "The values leave out spin–orbit coupling."], "values": {"mean_charges_e": {"Sn": 0.68, "As": -0.8, "Te": -0.62}, "mean_basin_volumes_Å3": {"Sn": 24.5, "As": 28.8, "Te": 35.3}}, "structure": {"cell": {"a": 4.304, "c": 18.667}, "sites": [["Sn", "2a", 0, 0, 0], ["Sn", "4e", 0, 0, 0.3496], ["As", "2b", 0, 0, 0.5], ["Te", "4e", 0, 0, 0.1691]], "relaxed_in": "r²SCAN+rVV10", "starting_structure": "a calculated one from the Alexandria database"}, "ground_state": {"method": "r²SCAN+rVV10", "program": "our DFT code", "energy_above_hull_meV_per_atom": 63, "magnetic_order": "none"}, "run_times": {"this_property": ["Our DFT code, r²SCAN+rVV10 single point with Bader charges (6 atoms, 512 k-points): 35 s on 4 vCPUs (Intel Xeon)."]}}